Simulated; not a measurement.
{"formula": "Hf2TaFe", "space_group": "P4/mmm", "property": "plasma frequency and Fermi velocity", "method": {"name": "r²SCAN", "program": "The DFT code and BoltzTraP2 26.3.1", "known_error": "In our tests on 28 metals, its plasma frequencies missed the measured ones by 13% in the median and were mostly too high, most of all in the magnets Fe and FeSn, at 1.7 and 2.6 times the measured."}, "notes": ["BoltzTraP2 interpolated the bands from 270 irreducible k-points. The sums over the Fermi surface are at 300 K, without spin–orbit coupling. The plasma frequency is Drude's, unscreened. All electrons are taken to have one mean free path λ, which isn't calculated. Correlations that make electrons heavier are left out.", "These are the figures of the magnetic order that is given, and can change much with that order.", "The remaining notes are on the crystal's structure and ground state.", "r²SCAN puts the magnetic metals Cr, Fe and Co too low in energy beside many of their compounds, so one that has been made can seem unstable, most of all where that element is among its competing phases.", "r²SCAN can give a metal moments that are too large, or that the real one lacks, and can choose the wrong order."], "values": {"plasma_frequency_eV": 4.77, "rms_fermi_velocity_1e5_m_per_s": 4.58, "resistivity_times_mean_free_path_1e-16_ohm_m2": 10.3, "lowest_plasma_frequency_eV": 3.57, "highest_plasma_frequency_eV": 5.26, "resistivity_times_mean_free_path_along_best_axis_1e-16_ohm_m2": 8.6, "resistivity_times_mean_free_path_along_worst_axis_1e-16_ohm_m2": 17.5, "spin_polarisation_of_current_percent": -7}, "structure": {"cell": {"a": 3.159, "c": 7.148}, "sites": [["Hf", "2g", 0, 0, 0.2835], ["Ta", "1c", 0.5, 0.5, 0], ["Fe", "1d", 0.5, 0.5, 0.5]], "relaxed_in": "r²SCAN", "starting_structure": "a calculated one from the Alexandria database"}, "ground_state": {"method": "r²SCAN", "program": "dft", "energy_above_hull_meV_per_atom": 119, "magnetic_order": "ferromagnetic"}, "notes_on_the_results": {"notes": ["The plasma frequency is 5.26 eV in the ab plane and 3.57 along c, with a root mean square of 4.77.", "The resistivity times λ is 8.60 × 10⁻¹⁶ Ω m² in the ab plane and 17.5 along c, with a harmonic mean of 10.3.", "The mean plasma frequency is 3.25 eV for the majority spin and 3.48 eV for the minority spin, which add in squares. In these sums the two spins have 0.40 and 0.34 states per eV and atom, with root-mean-square velocities of 4.27 and 4.92 × 10⁵ m/s. With one relaxation time, the current's spin polarisation is 7%, in favour of the minority spin."]}, "run_times": {"this_property": ["r²SCAN single point with band energies, 3 runs (4 atoms, 4,096 k-points, spin-polarised): from 30 s (bands at 320 k-points) to 48 s (bands at 115 k-points) on 16 vCPUs (Intel Xeon), summing to 1.9 min.", "BoltzTraP2, band interpolation and Boltzmann transport, 2 runs (4 atoms, 12 bands): 9 s (115 irreducible k-points) and 9 s (270 irreducible k-points) on 4 vCPUs (AMD EPYC).", "Together these used 32 vCPU-minutes."]}}